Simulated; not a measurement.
{"molecule": "BMe2(OPh)", "what": "How dimethyl(phenoxy)borane ionises, takes up an electron and breaks into ions, in the gas", "formula": "C8H11BO", "ligands": {"Me": "methyl", "OPh": "phenoxo"}, "about": "Each species is calculated as one molecule in vacuum, in its lowest form found. Molecules are chosen to fill series, and some have never been made.", "series": ["The ions of MMe2(OPh), in the gas", "The ions of BMe2X, in the gas", "Ions by the loss of Me from MMe2(OPh), in the gas", "Ions by the loss of Me from BMe2X, in the gas", "Ions by the loss of OPh from MMe2(OPh), in the gas", "Ions by the loss of X from BMe2X, in the gas"], "method": {"program": "PySCF 2.15.1, with density fitting. Our own code converges most of its orbitals, by direct minimisation, moves the atoms, and does some of its sums in a faster order.", "structures": "Relaxed in ωB97X-D3(BJ) and def2-TZVP (def2-SVP on C and H past 12 atoms), with core potentials beyond Kr, and with diffuse s and p functions for an anion. Differences of its forces gave the harmonic vibrations. Hirshfeld's charges and spins rest on spherical, spin-restricted Hartree–Fock atoms in their ground configurations, with fractional fillings.", "search": "A neutral's shapes, conformers and spins were searched with the learned potential OrbMol-v2, and then with DFT. Each ion was relaxed in its likely spins, first in def2-SVP, from the neutral's structure, from forms that the potential proposed and, with up to 8 atoms, from stretched and bent ones. It's the lowest form that any start reached, even if its bonds changed. Other isomers weren't searched for, and may lie lower.", "energies": "Differences of single points on those structures, with all electrons and scalar relativity (X2C), in x2c-TZVPPall with diffuse s, p and d functions (on H, x2c-TZVPall with a diffuse s). Each electronic state is the lowest found in ωB97X-D3(BJ), and the other methods start from it. Open shells are unrestricted, and so is a singlet where that was found to lower it. The main method is ωB97M-V, whose VV10 term is added after convergence, and B2GP-PLYP is a double hybrid. Each species has the spin that is lowest in ωB97M-V, unless all three other functionals put another lower. PBE0, and r²SCAN more so, tend to spread a hole or an extra electron too widely, which makes such ions too stable. An anion counts only if it holds its electron, in ωB97M-V and at its own structure, since the energy of one that doesn't depends on the basis.", "CCSD(T)": "On BHandHLYP's determinant of the same state, in x2c-QZVPPall with diffuse s to f functions (on H, x2c-TZVPPall with diffuse s and p). The empty orbitals are cut to the natural ones with fillings over about 10⁻⁴, and MP2 adds the rest. The valence is correlated, with the outer core of groups 1 to 12 and the filled d shell of groups 13 and 14. It isn't extrapolated to a complete basis.", "shared_terms": "Every method's value includes the same spin–orbit shift, from two-component X2C with Boettger's screening, in a split-valence basis, with 30% exact and 70% non-collinear Slater exchange, whose spin part is scaled where a transition metal's spin would otherwise change. In tests that scaling itself lowered a state by up to 0.14 eV (2% of an ionisation energy), and which states had it isn't recorded. The shift can also miss much of a degenerate level's lowering, which matters most in small radicals of heavy metals. Adiabatic values and thresholds are for 0 K, with the same unscaled zero-point energies. Vertical ones have none. An affinity is positive where the anion lies below the neutral.", "neutrals_whose_search_was_refined_in_PBE0-D3(BJ)_in_dft": ["BMe2(OPh)", "CH3", "BMe2", "OPh"]}, "checks_against_measurements": ["On 58 measured vertical ionisation energies of main-group molecules (all closed-shell, and mostly halides, hydrides and organics), ωB97M-V is off by a mean of 0.14 eV (1.3%), which passes the limit of 3% that was set beforehand, as do its trends. It had no case like this one, so this counts as unchecked.", "On 34 measured adiabatic ionisation energies of main-group molecules (mostly small hydrides, halides and alkyls, and none of Ga, In, Sn or Zn), ωB97M-V is off by a mean of 0.16 eV (1.6%), which passes the limit of 3% that was set beforehand, as do its trends. It had no case like this one, so this counts as unchecked.", "On 16 measured thresholds of dissociative ionisation (of halomethanes, three hydrides and three carbonyls), ωB97M-V is off by a mean of 0.25 eV (2.1%), which passes the limit of 3% that was set beforehand, as do its trends. It had no case like this one, so this counts as unchecked.", "Vertical affinities and the other thresholds have no check of their own."], "check_of_the_search": "120 of these molecules, of up to 25 atoms, were drawn at random and calculated again from other starts, with twice the search. Of 63 main-group ones, 59 kept their ionisation energies and adiabatic affinity within 0.05 eV (about 0.5% of an ionisation energy), and in 1 a value changed by over 0.2 eV or only one search found the ion. Of 57 with a transition metal, 54 kept their ionisation energies and adiabatic affinity within 0.05 eV (about 0.5% of an ionisation energy), and in none a value changed by over 0.2 eV or only one search found the ion.", "check_in_a_second_code": "Psi4 1.11 repeated ωB97M-V's single points for 56 small molecules drawn at random, from its own first guess and with no search for the electronic state. Of 99 adiabatic ionisation energies and affinities, 88 agree within 0.02 eV (about 0.2% of an ionisation energy, or 1% of an affinity), and 9 differ by over 0.1 eV. In 8 of those Psi4's total energies are the higher, as they would be if it stopped in a higher state. The median difference is 0.3 meV. ", "doubts": ["Some of these results are doubtful; see the notes after them."], "ionisation": {"vertical_ionisation_energy": {"eV": {"ωB97M-V": 8.79, "PBE0-D3(BJ)": 8.69, "r²SCAN-D4": 8.56, "B2GP-PLYP-D3(BJ)": 8.85, "CCSD(T)": 8.95}, "agreement": "They agree on its sign, and span 0.39 eV (4% of ωB97M-V's).", "of_which_eV": {"spin–orbit": 0.0}}, "adiabatic_ionisation_energy": {"eV": {"ωB97M-V": 8.28, "PBE0-D3(BJ)": 8.17, "r²SCAN-D4": 8.08, "B2GP-PLYP-D3(BJ)": 8.37, "CCSD(T)": 8.46}, "agreement": "They agree on its sign, and span 0.38 eV (5% of ωB97M-V's).", "of_which_eV": {"zero-point": -0.04, "spin–orbit": 0.0}}, "the_ion's_relaxation_from_the_neutral's_structure_in_ωB97M-V_eV": -0.47, "the_orbital_that_is_emptied_in_ωB97M-V": {"percent_on": {"C 2p": 86, "O 2p": 11}, "rms_radius_Å": 1.9, "without_that_electron_it_is_a": "doublet"}}, "attachment": {"notes": ["At the neutral's structure, BMe2(OPh)⁻ isn't bound in these calculations, so no vertical affinity is given.", "No form of BMe2(OPh)⁻ was found that holds its electron and lies less than 1 eV above BMe2(OPh), in ωB97X-D3(BJ) and without zero-point energy."]}, "breaking": {"a_threshold_is": "The least energy that an electron has to bring, for two parts at rest in their lowest forms. An ion can appear later than that, since no barrier or rate of breaking is calculated, and attachment happens only at the molecule's resonances, which aren't calculated either. A negative threshold means that the step gives out energy. To break a bond into neutrals or an ion pair, an electron usually has to excite the molecule first, which can take several eV more than the energy given. Only the breaks that are listed were calculated, and another, such as one within a ligand or the loss of H2 or HX, may need less.", "breaks": [{"parts": [{"species": "BMe(OPh)", "name": "methyl(phenoxo)boron", "spins": {"BMe(OPh)": "doublet", "BMe(OPh)⁺": "singlet", "BMe(OPh)⁻": "singlet"}, "in_ωB97M-V_eV": {"adiabatic ionisation energy": 5.56}}, {"species": "CH3", "name": "methyl radical", "spins": {"CH3": "doublet", "CH3⁺": "singlet", "CH3⁻": "singlet"}, "in_ωB97M-V_eV": {"adiabatic ionisation energy": 9.74, "adiabatic electron affinity": 0.05}}], "thresholds": [{"bond dissociation energy at 0 K": "BMe2(OPh) → BMe(OPh) + CH3", "eV": {"ωB97M-V": 4.53, "PBE0-D3(BJ)": 4.31, "r²SCAN-D4": 4.1, "B2GP-PLYP-D3(BJ)": 4.36, "CCSD(T)": 4.44}, "agreement": "They agree on its sign, and span 0.43 eV (9% of ωB97M-V's).", "of_which_eV": {"zero-point": -0.25, "spin–orbit": 0.0}}, {"dissociative ionisation": "e⁻ + BMe2(OPh) → BMe(OPh)⁺ + CH3 + 2 e⁻", "eV": {"ωB97M-V": 10.09, "PBE0-D3(BJ)": 10.09, "r²SCAN-D4": 9.94, "B2GP-PLYP-D3(BJ)": 10.0, "CCSD(T)": 10.18}, "agreement": "They agree on its sign, and span 0.24 eV (2% of ωB97M-V's).", "of_which_eV": {"zero-point": -0.23, "spin–orbit": 0.0}, "dissociation_energy_of_BMe2(OPh)⁺_into_these_in_ωB97M-V_eV": 1.81}, {"dissociative ionisation": "e⁻ + BMe2(OPh) → BMe(OPh) + CH3⁺ + 2 e⁻", "eV": {"ωB97M-V": 14.27, "PBE0-D3(BJ)": 14.3, "r²SCAN-D4": 14.25, "B2GP-PLYP-D3(BJ)": 14.13, "CCSD(T)": 14.24}, "agreement": "They agree on its sign, and span 0.17 eV (1% of ωB97M-V's).", "of_which_eV": {"zero-point": -0.21, "spin–orbit": 0.0}, "dissociation_energy_of_BMe2(OPh)⁺_into_these_in_ωB97M-V_eV": 5.99}, {"dissociative attachment": "e⁻ + BMe2(OPh) → BMe(OPh)⁻ + CH3", "of_which_eV": {"zero-point": -0.33, "spin–orbit": 0.0}}, {"dissociative attachment": "e⁻ + BMe2(OPh) → BMe(OPh) + CH3⁻", "eV": {"ωB97M-V": 4.48, "PBE0-D3(BJ)": 4.39, "r²SCAN-D4": 4.23, "B2GP-PLYP-D3(BJ)": 4.41, "CCSD(T)": 4.38}, "agreement": "They agree on its sign, and span 0.25 eV (6% of ωB97M-V's).", "of_which_eV": {"zero-point": -0.28, "spin–orbit": 0.0}}, {"ion pair": "e⁻ + BMe2(OPh) → BMe(OPh)⁺ + CH3⁻ + e⁻", "eV": {"ωB97M-V": 10.04, "PBE0-D3(BJ)": 10.16, "r²SCAN-D4": 10.07, "B2GP-PLYP-D3(BJ)": 10.05, "CCSD(T)": 10.12}, "agreement": "They agree on its sign, and span 0.12 eV (1% of ωB97M-V's).", "of_which_eV": {"zero-point": -0.26, "spin–orbit": 0.0}}]}, {"parts": [{"species": "BMe2", "name": "dimethylboron", "spins": {"BMe2": "doublet", "BMe2⁺": "singlet", "BMe2⁻": "singlet"}, "in_ωB97M-V_eV": {"adiabatic ionisation energy": 5.87, "adiabatic electron affinity": 0.06}}, {"species": "OPh", "name": "phenoxyl radical", "spins": {"OPh": "doublet", "OPh⁺": "singlet", "OPh⁻": "singlet"}, "in_ωB97M-V_eV": {"adiabatic ionisation energy": 8.56, "adiabatic electron affinity": 2.2}}], "thresholds": [{"bond dissociation energy at 0 K": "BMe2(OPh) → BMe2 + OPh", "eV": {"ωB97M-V": 5.1, "PBE0-D3(BJ)": 4.86, "r²SCAN-D4": 4.71, "B2GP-PLYP-D3(BJ)": 5.2, "CCSD(T)": 5.14}, "agreement": "They agree on its sign, and span 0.49 eV (10% of ωB97M-V's).", "of_which_eV": {"zero-point": -0.22, "spin–orbit": 0.0}}, {"dissociative ionisation": "e⁻ + BMe2(OPh) → BMe2⁺ + OPh + 2 e⁻", "eV": {"ωB97M-V": 10.97, "PBE0-D3(BJ)": 10.93, "r²SCAN-D4": 10.82, "B2GP-PLYP-D3(BJ)": 11.2, "CCSD(T)": 11.21}, "agreement": "They agree on its sign, and span 0.39 eV (4% of ωB97M-V's).", "of_which_eV": {"zero-point": -0.22, "spin–orbit": 0.0}, "dissociation_energy_of_BMe2(OPh)⁺_into_these_in_ωB97M-V_eV": 2.69}, {"dissociative ionisation": "e⁻ + BMe2(OPh) → BMe2 + OPh⁺ + 2 e⁻", "eV": {"ωB97M-V": 13.66, "PBE0-D3(BJ)": 13.57, "r²SCAN-D4": 13.48, "B2GP-PLYP-D3(BJ)": 13.59, "CCSD(T)": 13.67}, "agreement": "They agree on its sign, and span 0.19 eV (1% of ωB97M-V's).", "of_which_eV": {"zero-point": -0.19, "spin–orbit": 0.0}, "dissociation_energy_of_BMe2(OPh)⁺_into_these_in_ωB97M-V_eV": 5.39}, {"dissociative attachment": "e⁻ + BMe2(OPh) → BMe2⁻ + OPh", "eV": {"ωB97M-V": 5.05, "PBE0-D3(BJ)": 4.97, "r²SCAN-D4": 4.86, "B2GP-PLYP-D3(BJ)": 5.25, "CCSD(T)": 4.98}, "agreement": "They agree on its sign, and span 0.39 eV (8% of ωB97M-V's).", "of_which_eV": {"zero-point": -0.27, "spin–orbit": 0.0}}, {"dissociative attachment": "e⁻ + BMe2(OPh) → BMe2 + OPh⁻", "eV": {"ωB97M-V": 2.91, "PBE0-D3(BJ)": 2.7, "r²SCAN-D4": 2.56, "B2GP-PLYP-D3(BJ)": 2.8, "CCSD(T)": 2.86}, "agreement": "They agree on its sign, and span 0.35 eV (12% of ωB97M-V's).", "of_which_eV": {"zero-point": -0.25, "spin–orbit": 0.0}}, {"ion pair": "e⁻ + BMe2(OPh) → BMe2⁺ + OPh⁻ + e⁻", "eV": {"ωB97M-V": 8.77, "PBE0-D3(BJ)": 8.77, "r²SCAN-D4": 8.67, "B2GP-PLYP-D3(BJ)": 8.8, "CCSD(T)": 8.93}, "agreement": "They agree on its sign, and span 0.26 eV (3% of ωB97M-V's).", "of_which_eV": {"zero-point": -0.26, "spin–orbit": 0.0}}]}], "notes": ["In ωB97M-V the lowest dissociative ionisation here is e⁻ + BMe2(OPh) → BMe(OPh)⁺ + CH3 + 2 e⁻, at 10.09 eV. It's the lowest in the other methods too.", "In ωB97M-V the lowest dissociative attachment here is e⁻ + BMe2(OPh) → BMe2 + OPh⁻, at 2.91 eV. It's the lowest in the other methods too."]}, "structures": [{"species": "BMe2(OPh)", "spin": "singlet", "in_ωB97X-D3(BJ)": {"parts": [{"part": "B", "count": 1, "Hirshfeld_charge_e": 0.23}, {"part": "Me", "count": 2, "distances_Å": {"B–C": 1.573}, "Hirshfeld_charge_e": -0.06}, {"part": "OPh", "count": 1, "distances_Å": {"B–O": 1.377}, "Hirshfeld_charge_e": -0.1}], "angles_degrees": {"C–B–C": [124], "C–B–O": [116, 120]}, "zero_point_energy_eV": 4.746, "atoms_Å": "B 0.000 0.000 0.000; C 0.300 0.629 1.410; H -0.090 -0.031 2.205; H -0.131 1.632 1.545; H 1.389 0.684 1.581; C 0.536 -1.412 -0.457; H 1.170 -1.310 -1.355; H -0.294 -2.073 -0.758; H 1.123 -1.922 0.321; C -2.291 -0.398 -2.309; C -2.646 -0.803 -3.597; C -1.835 -0.482 -4.688; C -0.664 0.251 -4.485; C -0.299 0.658 -3.201; C -1.114 0.327 -2.117; O -0.774 0.756 -0.851; H -2.918 -0.636 -1.446; H -3.568 -1.372 -3.748; H -2.118 -0.800 -5.695; H -0.026 0.510 -5.334; H 0.612 1.235 -3.026"}}, {"species": "BMe2(OPh)⁺", "spin": "doublet", "⟨S²⟩_in_ωB97M-V": 0.78, "starts_relaxed": {"by the learned potential": 26, "by DFT": 2}, "in_ωB97X-D3(BJ)": {"parts": [{"part": "B", "count": 1, "Hirshfeld_charge_e": 0.29, "Hirshfeld_spin": 0.01}, {"part": "Me", "count": 2, "distances_Å": {"B–C": 1.549}, "Hirshfeld_charge_e": 0.03, "Hirshfeld_spin": 0.01}, {"part": "OPh", "count": 1, "distances_Å": {"B–O": 1.451}, "Hirshfeld_charge_e": 0.67, "Hirshfeld_spin": 0.97}], "angles_degrees": {"C–B–C": [128], "C–B–O": [114, 117]}, "zero_point_energy_eV": 4.706, "atoms_Å": "B 0.000 0.000 0.000; C 1.312 -0.425 0.706; H 1.199 -0.533 1.794; H 2.132 0.279 0.492; H 1.640 -1.401 0.302; C -1.428 0.115 0.603; H -2.239 0.319 -0.111; H -1.408 0.938 1.340; H -1.668 -0.786 1.192; C -1.198 -1.218 -2.512; C -1.777 -1.588 -3.698; C -1.599 -0.789 -4.861; C -0.824 0.396 -4.826; C -0.231 0.789 -3.652; C -0.416 -0.010 -2.466; O 0.170 0.389 -1.387; H -1.314 -1.818 -1.606; H -2.377 -2.499 -3.757; H -2.068 -1.099 -5.799; H -0.700 0.991 -5.734; H 0.378 1.692 -3.572"}}], "notes_on_the_results": {"doubts": ["In the reference determinant of B2GP-PLYP-D3(BJ), OPh is a mixture of spins (⟨S²⟩ is 0.97, against 0.75 for a pure doublet), which makes B2GP-PLYP-D3(BJ) less sure."]}, "run_times": ["ωB97X-D3(BJ) relaxations of a neutral species, with its vibrations, and its single points in four functionals and with spin–orbit coupling, and its ions at that structure, its Hartree–Fock orbitals and its dipole in small fields, in PySCF, 3 runs (12 to 21 atoms): 668 to 1,073 s each on 8 vCPUs (AMD EPYC, Intel Xeon).", "CCSD(T) in a quadruple-zeta basis, in PySCF, 3 runs (21 atoms): 1,557 to 17,857 s each on 32 vCPUs (AMD EPYC).", "search over the ions' shapes, conformers and spins, with the learned potential OrbMol-v2, 5 runs (4 to 21 atoms): 24 to 128 s each on 4 vCPUs (AMD EPYC).", "ωB97X-D3(BJ) relaxations of a cation, with its vibrations, and its single points in four functionals and with spin–orbit coupling, in PySCF, 3 runs (12 to 21 atoms): 511 to 1,402 s each on 8 vCPUs (AMD EPYC, Intel Xeon).", "ωB97X-D3(BJ) relaxations of an anion, in PySCF (21 atoms): 182 s on 8 vCPUs (AMD EPYC).", "search over shapes, conformers and spins, with the learned potential OrbMol-v2 (17 atoms): 42 s on 4 vCPUs (AMD EPYC).", "CCSD(T) in a quadruple-zeta basis, in PySCF, 12 runs (12 to 17 atoms): 162 to 6,695 s each on 16 vCPUs (AMD EPYC, Intel Xeon).", "ωB97X-D3(BJ) relaxations of an anion, with its vibrations, and its single points in four functionals and with spin–orbit coupling, in PySCF, 2 runs (12 to 17 atoms): 724 to 886 s each on 8 vCPUs (AMD EPYC, Intel Xeon).", "ωB97X-D3(BJ) relaxations of a neutral species, with its vibrations, and its single points in four functionals and with spin–orbit coupling, and its ions at that structure, its Hartree–Fock orbitals and its dipole in small fields, in PySCF, 2 runs (4 to 9 atoms): 35 to 290 s each on 4 vCPUs (AMD EPYC).", "CCSD(T) in a quadruple-zeta basis, in PySCF, 6 runs (4 to 9 atoms): 9 to 128 s each on 4 vCPUs (AMD EPYC, Intel Xeon).", "ωB97X-D3(BJ) relaxations of a cation, with its vibrations, and its single points in four functionals and with spin–orbit coupling, in PySCF, 2 runs (4 to 9 atoms): 17 to 160 s each on 4 vCPUs (AMD EPYC).", "ωB97X-D3(BJ) relaxations of an anion, with its vibrations, and its single points in four functionals and with spin–orbit coupling, in PySCF, 2 runs (4 to 9 atoms): 29 to 258 s each on 4 vCPUs (AMD EPYC)."]}